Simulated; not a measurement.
{"formula": "CaMn4Ga8", "space_group": "I4/mmm", "property": "magnetic moments under pressure", "method": {"name": "r²SCAN, from cells of slightly less and more volume with the shape and atoms relaxed, at 0 K", "program": "dft", "known_error": "In our tests of r²SCAN on three strongly magnetic metals, the net moment's fall with pressure was within 12% of the measured one in two of them, but three times too small in YFe₂, and in 29 crystals whose d ln m/d ln V was 1 or more, another meta-GGA found no magnetic order in half, and typically differed by a factor of two in the rest."}, "notes": ["The remaining notes are on the crystal's structure and ground state.", "r²SCAN can give a metal moments that are too large, or that the real one lacks, and can choose the wrong order."], "caution": "The crystal's structure or ground state is in some doubt; see the notes after the results.", "values": {"log_moment_slope_with_log_volume": 0.99, "hydrostatic_bulk_modulus_GPa": 68.6}, "structure": {"cell": {"a": 8.889, "c": 5.336}, "sites": [["Ca", "2a", 0, 0, 0], ["Mn", "8f", 0.25, 0.25, 0.25], ["Ga", "8i", 0.3382, 0, 0], ["Ga", "8j", 0.2641, 0.5, 0]], "relaxed_in": "r²SCAN", "starting_structure": "a calculated one from the Alexandria database"}, "ground_state": {"method": "r²SCAN", "program": "dft", "energy_above_hull_meV_per_atom": 52, "magnetic_order": "antiferromagnetic"}, "notes_on_the_results": {"notes": ["With 2% less and more volume (steps of 0.02 in ln V), and the shape and atoms relaxed, in the same magnetic order, the pressure changes by +1.44 and −1.30 GPa, which is a bulk modulus of 68.6 GPa. Each 1% of volume changes a by 0.30% and c by 0.41%.", "The integral of the spin density's size, which is 1.17 μB per atom, changes by −2.02% when squeezed and by +1.94% when stretched, so d ln m/d ln V is 0.99.", "The remaining notes are on the crystal's structure and ground state.", "A non-collinear magnetic order, of which none was calculated, is likely to be lower.", "In its magnetic order, a distortion strains the crystal by up to 0.2% and shifts atoms by up to 0.05 Å, which is averaged out in the structure that is given."]}, "run_times": {"this_property": ["r²SCAN relaxation in a fixed cell, 7 runs (26 atoms, 243 k-points, spin-polarised): from 5.3 min (2 steps) to 13 min (4 steps) on 16 vCPUs (Intel Xeon), summing to 66 min."]}}